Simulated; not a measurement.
{"formula": "GdCBr", "space_group": "C2/m", "property": "altermagnetism and spin splitting", "method": {"name": "r²SCAN+rVV10", "program": "dft", "known_error": "Its classing of a given order agreed with a second analysis for all 137 antiferromagnets in our tests, so it is as sure as the calculated order and structure."}, "notes": ["In the calculated order, spins are opposed in all of the Gd–Gd pairs at 3.45 Å and in none at 3.83 Å. The real crystal's pattern can be another.", "The remaining notes are on the crystal's structure and ground state.", "Without a U, r²SCAN+rVV10 can turn an insulating oxide or halide with moments into a metal."], "caution": "The crystal's structure or ground state is in some doubt; see the notes after the results.", "structure": {"cell": {"a": 7.034, "b": 3.83, "c": 9.974, "beta": 99.9}, "sites": [["Gd", "4i", 0.0906, 0, 0.35], ["C", "4i", 0.4124, 0, 0.4626], ["Br", "4i", 0.2978, 0, 0.8412]], "relaxed_in": "r²SCAN+rVV10", "starting_structure": "a calculated one from the Materials Project"}, "values": {"is_altermagnet": false, "largest_spin_moment_within_a_sphere_μB": 6.9}, "ground_state": {"method": "r²SCAN+rVV10", "program": "dft", "energy_above_hull_meV_per_atom": 0, "magnetic_order": "antiferromagnetic"}, "notes_on_the_results": {"notes": ["It isn't an altermagnet, since a translation takes one spin's atoms to the other's, which makes the two spins' bands the same at every k-point. None of the orders that were searched is one.", "The remaining notes are on the crystal's structure and ground state.", "r²SCAN+rVV10 can choose the wrong magnetic order in a metal."]}}